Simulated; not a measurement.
{"formula": "C4H2Cl2N4O2", "space_group": "C2/c", "property": "point defect", "of": {"defect": "Cl vacancy", "site": ["Cl", "8f", 0.1593, 0.238, 0.3646]}, "method": {"name": "r²SCAN+rVV10 supercell at one k-point, searched from several starting structures in PBEsol, corrected for its size, and set against HSE06's band edges", "program": "VASP 6.6.1, with our DFT code for the band edges and the permittivity, our DFT code for the search for higher spins, and pydefect 0.10.1 for the correction", "known_error": "Seven anion vacancies' levels were 0.6 eV from measured ones on average; formation energies were 0.5 eV off for Schottky and Frenkel pairs, nearly all in halides, and a like calculation of neutral oxygen vacancies was 0.8 eV off."}, "notes": ["The remaining notes are on the crystal's structure and ground state.", "In a crystal of molecules, the gap in r²SCAN+rVV10 was typically 35 to 45% narrower than by G₀W₀ in our tests."], "caution": "Some of these results are doubtful; see the notes after them.", "values": {"host_band_gap_eV": 3.5, "stable_charges": null, "transition_levels": [{"charges": "+1/0", "above_valence_band_eV": null, "below_conduction_band_eV": null}], "formation_energy_with_fermi_level_at_valence_band_top_eV": {"+1": null, "0": 2.6}, "formation_energy_with_fermi_level_in_mid_gap_eV": 2.6, "growth_for_these_energies": {"chemical_potentials_from_elements_at_0_K_eV": {"Cl": -0.4}, "in_equilibrium_with": ["the phases into which the crystal would decompose, in its place", "elemental C", "solid C₂Cl₆ from the Materials Project"]}, "unpaired_electrons": {"+1": null, "0": 1}}, "structure": {"cell": {"a": 17.511, "b": 6.495, "c": 13.884, "beta": 115.71}, "sites": [["C", "8f", 0.1128, 0.4314, 0.1173], ["C", "8f", 0.1426, 0.3839, 0.6735], ["C", "8f", 0.1639, 0.3381, 0.0718], ["C", "8f", 0.2523, 0.3869, 0.6317], ["H", "8f", 0.0979, 0.0745, 0.0115], ["H", "8f", 0.1874, 0.1211, 0.9858], ["O", "8f", 0.0212, 0.4501, 0.3926], ["O", "8f", 0.022, 0.1569, 0.0758], ["N", "8f", 0.0335, 0.3415, 0.1002], ["N", "8f", 0.148, 0.1618, 0.0195], ["N", "8f", 0.2132, 0.2932, 0.6827], ["N", "8f", 0.2334, 0.4405, 0.0784], ["Cl", "8f", 0.0934, 0.2628, 0.7404], ["Cl", "8f", 0.1593, 0.238, 0.3646]], "relaxed_in": "r²SCAN+rVV10", "starting_structure": "a measured one from the Crystallography Open Database"}, "ground_state": {"method": "r²SCAN+rVV10", "program": "our DFT code", "energy_above_hull_meV_per_atom": 369, "magnetic_order": "none"}, "notes_on_the_results": {"notes": ["Charges from +3 to −1 were calculated, in a supercell of 112 atoms whose images lie 9.3 Å apart. There, at one mean-value k-point, away from Γ, VASP relaxed nine defect structures with PBEsol, and then, with r²SCAN+rVV10, the best at each charge that the defect held. A relaxation stops, often at its first step in the second functional, once it is predicted to gain under 4 meV more in the first or 8 meV in the second, and that gain is counted. One that runs out of steps may have up to 50 meV left. The size correction (after Kumagai and Oba) uses a static permittivity of 2.9 to 4.5 by axis. Of two sites it is on the one that is lowest at a charge of +1, by 0.03 eV in PBEsol. Its other charges were started only there, and on another site its levels may differ.", "Aligned by the mean electrostatic potential, HSE06's valence-band top lies 0.41 eV below r²SCAN+rVV10's, and its conduction-band bottom 0.43 eV above r²SCAN+rVV10's, whose gap is 2.67 eV with the supercell's settings. Unless it is said below, a deep level stays put while those edges move, so its depth changes by that edge's shift.", "It isn't known whether the defect can turn negative.", "At a charge of +1, its nearest C (at first 1.73 Å away) moves about 0.35 Å outwards. At a charge of 0, with one unpaired electron and 68% of the atoms' spin on one C, its nearest C (at first 1.73 Å away) moves by under 0.05 Å on average.", "By these energies the crystal can't form from Cl₂, H₂, N₂ and O₂ at 1000 K and 1 bar (−1.20 eV for Cl, −0.71 eV for H, −1.03 eV for N and −1.10 eV for O), so, of the growths that its competing phases allow, the one that needs the least of those gases is taken, whether or not it is the best. These energies put the crystal 357 meV per atom above its competing phases of other formulas, so it is taken as level with them, which narrows the chemical potentials' range or fixes them.", "Where a closed shell's last filled and first empty orbitals lay close in energy and were at least partly localised, our DFT code relaxed it in r²SCAN+rVV10 both without spin and as a triplet. For the charge of −1, where they lay 0.06 eV apart, the triplet puts an electron into the conduction band, and so isn't counted as a state of the defect; its total energy is 0.26 eV lower than the closed shell's. With the true, wider gap the defect might hold such a triplet, so the spin at −1 is unsure in r²SCAN+rVV10. No state with opposed spins and no net moment was sought.", "For the charge of −1 the higher spin is passed over only for how its spread carriers are counted. With the true, wider gap the defect might hold them otherwise than in r²SCAN+rVV10, and that spin might then be the lower. So the energy at a charge of −1 turns on that, and isn't settled. That leaves the list of stable charges unsettled.", "A separate search, for the crystal's doping limits, found this defect lower at a charge of −1, though perhaps on another site. So a stable charge or a level may be missing or wrong here.", "No growth is in equilibrium with so unstable a crystal. Its own atoms' chemical potentials are on average 0.36 eV higher than those that are used, and one element's may be many times that, which would shift the formation energies, but not the levels.", "HSE06 often makes so wide a gap too narrow, by a few tenths of an eV or, in the widest, by over 2 eV, so levels may lie further from one edge or both than is given, and one just inside the true gap may be missed. The edges' error also passes into the formation energies of charged states, and of those with a shallow or localised carrier.", "Separate calculations, on this crystal or similar ones, suggest that, at a charge of +1, the vacancy may have a lower structure than this search found, in which an atom of another element has left its own site for the empty one. So the values that this is estimated to change most aren't given, and others may be off by some tenths of an eV. The other values and notes are for the structures that were found, which may persist behind a barrier that wasn't calculated.", "At some charges this defect may have a lower structure than the one that is described here, on this site or another. So the values that this is likeliest to change aren't given, and the others are for the structures that were found.", "The remaining notes are on the crystal's structure and ground state.", "Its volume ends 7% smaller than in the measured structure from which it began. The calculation leaves out thermal and zero-point expansion."]}, "run_times": {"this_property": ["Our DFT code, r²SCAN single point, 2 runs (56 atoms): 17 s (24 k-points) and 31 s (72 k-points) on 16 vCPUs (Intel Xeon).", "Our DFT code, r²SCAN single point with band energies, 4 runs (56 atoms): from 8 s (24 k-points, bands at 10 k-points) to 28 s (24 k-points, bands at 52 k-points) on 16 vCPUs, summing to 70 s.", "Our DFT code, HSE06 single point with band energies (56 atoms, 16 k-points, bands at 2 k-points): 7.0 min on 32 vCPUs (AMD EPYC).", "Our DFT code, r²SCAN DFPT Γ-point phonons, permittivity and Born charges with their ground state (56 atoms, 24 k-points, further k-points of its own for the field's response): 4.6 min on 16 vCPUs (Intel Xeon).", "pydefect, finite-size charge corrections, 10 runs: 1 to 5 s each on 4 vCPUs, summing to 25 s.", "Our DFT code, r²SCAN+rVV10 relaxation of a supercell's atoms, to compare its spins, 2 runs (111 atoms, 1 k-point): 3.1 min (4 steps) and 10 min (spin-polarised, 8 steps) on 4 vCPUs (Intel Xeon).", "Its runs, timed or not, include those on the perfect crystal, and any on an element, but not those behind its hull of competing phases."]}}